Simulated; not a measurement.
{"formula": "LiSn2As2", "space_group": "R-3m", "property": "relaxed structure and ground state", "method": {"name": "r²SCAN0", "program": "dft", "in_general": "The crystal is relaxed with density functional theory in a plane-wave PAW code, using r²SCAN0, a hybrid of r²SCAN with a quarter of exact exchange, with spin. DFT starts from a learned potential's guess (PET-MAD or PET-OMat) where that lies near the starting structure, and from the starting structure too where the guess goes far. A few collinear magnetic orders are tried wherever a moment survives, and the relaxation keeps the starting symmetry unless such an order lowers it. All this is at 0 K, for perfectly ordered crystals, without zero-point energy, spin–orbit coupling, a Hubbard U or long-range dispersion forces. Here r²SCAN relaxes each crystal first and searches its magnetic orders. r²SCAN0 then relaxes it again on a coarser k-mesh, and its energy is corrected to the usual mesh by the change that r²SCAN shows between the two. In HSE06, where we tested it, that leaves an error of about 2 meV per atom in an insulator, and up to 20 in a metal. Where both functionals give a crystal no moments and a gap of over 0.15 eV, and r²SCAN shows that the coarser mesh displaces its structure, that is corrected in the same way.", "caveats": ["The real crystal has Sn in place of some of this Li. This is the ideal LiSn₂As₂."]}, "notes": ["r²SCAN0 began from r²SCAN's result, and ran on a coarser k-mesh. Its energy is corrected to the usual mesh by the change that r²SCAN shows between the two, which in a metal leaves it uncertain by 5 to 20 meV per atom."], "values": {"volume_Å3_per_atom": 23.63, "density_g_per_cm3": 5.54, "formation_energy_eV_per_atom": -0.268, "band_gap_eV": 0.0, "magnetic_order": "none"}, "structure": {"cell": {"a": 3.956, "c": 26.16}, "sites": [["Li", "3a", 0, 0, 0], ["Sn", "6c", 0, 0, 0.2135], ["As", "6c", 0, 0, 0.4011]], "relaxed_in": "r²SCAN0", "starting_structure": "a calculated one, made by putting other elements into a structure from the Materials Project or the Crystallography Open Database and relaxing it with the learned potential PET-OMat", "before_relaxation": {"space_group": "R-3m", "cell": {"a": 4.015, "c": 26.041}, "sites": [["Li", "3a", 0, 0, 0], ["Sn", "6c", 0, 0, 0.2144], ["As", "6c", 0, 0, 0.3977]]}}, "notes_on_the_results": {"notes": ["Relaxed LiSn₂As₂: space group R-3m, 5 atoms in the primitive cell, 23.63 Å³ per atom, 5.54 g/cm³", "Neighbours: Li has 6 As at 2.89 Å [LiAs₆ octahedron, angles 86 to 94°]. Sn has 3 As at 2.66 Å and 3 Sn at 3.35 Å. As has 3 Sn at 2.66 Å and 3 Li at 2.89 Å. The shortest Li–Sn distance is 3.88 Å and Li–Li 3.96 Å.", "The strongest bonds, judged by their lengths, form layers, and the shortest contact between those is Sn–Sn at 3.35 Å.", "Formation energy: −0.268 eV per atom, from bcc Li (space group Im-3m), grey Sn (space group Fd-3m) and grey As (space group R-3m).", "Magnetism: no moments.", "r²SCAN had relaxed the crystal to 23.77 Å³ per atom.", "Band gap (r²SCAN0): none, so it is a metal."]}, "run_times": {"this_calculation": ["The learned potential PET-MAD, first guess at the structure, which DFT may not use (5 atoms): 10 s on 4 vCPUs (Intel Xeon).", "r²SCAN single point, 5 runs (5 atoms): from 4 s (100 k-points, spin-polarised) to 9 s (800 k-points) on 4 vCPUs (AMD EPYC), summing to 28 s.", "r²SCAN relaxation (5 atoms, 392 k-points, 9 steps): 13 s on 4 vCPUs (AMD EPYC).", "r²SCAN relaxation (5 atoms, 800 k-points, 5 steps): 11 s on 16 vCPUs (Intel Xeon).", "r²SCAN0 relaxation (5 atoms, 100 k-points, 9 steps): 6.9 min on 16 vCPUs (Intel Xeon).", "Together these used 1.9 vCPU-hours."]}}